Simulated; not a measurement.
{"formula": "Sr3Mg3Ag8", "space_group": "Immm", "property": "electric field gradients and quadrupole couplings", "method": {"name": "r²SCAN", "program": "dft", "known_error": "In our tests on 74 crystals, 83 quadrupole couplings of various elements lay typically 10% from the measured ones, and within 25% four times in five, though small ones can be far off."}, "notes": ["The gradients are for atoms at rest. Vzz is the tensor's principal value of largest size. A coupling is the size of eQVzz/h, for the isotope's tabulated quadrupole moment Q (Stone, IAEA, INDC(NDS)-0833, 2021). A site's number counts its element's sites in the structure's order."], "caution": "Some of these results are doubtful; see the notes after them.", "values": {"sites": {"Sr1": {"Vzz_1e21_V_per_m2": -1.78, "asymmetry": 0.81, "isotope": "87Sr", "quadrupole_coupling_size_MHz": 13.1, "highest_NQR_line_MHz": 2.06}, "Sr2": {"Vzz_1e21_V_per_m2": 2.46, "asymmetry": 0.77, "isotope": "87Sr", "quadrupole_coupling_size_MHz": 18.1, "highest_NQR_line_MHz": 2.87}, "Mg1": {"Vzz_1e21_V_per_m2": 0.77, "asymmetry": 0.29, "Vzz_axis": "along a", "isotope": "25Mg", "quadrupole_coupling_size_MHz": 3.71, "highest_NQR_line_MHz": 1.09}, "Mg2": {"Vzz_1e21_V_per_m2": 0.87, "asymmetry": 0.69, "Vzz_axis": "along b", "isotope": "25Mg", "quadrupole_coupling_size_MHz": 4.19, "highest_NQR_line_MHz": 1.17}, "Ag1": {"Vzz_1e21_V_per_m2": 4.5, "asymmetry": 0.8}, "Ag2": {"Vzz_1e21_V_per_m2": -2.35, "asymmetry": 0.76}}}, "structure": {"cell": {"a": 4.772, "b": 9.831, "c": 14.095}, "sites": [["Sr", "2a", 0, 0, 0], ["Sr", "4i", 0, 0, 0.292], ["Mg", "2d", 0.5, 0, 0.5], ["Mg", "4h", 0, 0.2076, 0.5], ["Ag", "8l", 0, 0.2855, 0.1289], ["Ag", "8l", 0, 0.3549, 0.3312]], "relaxed_in": "r²SCAN", "starting_structure": "a calculated one from the Alexandria database"}, "ground_state": {"method": "r²SCAN", "program": "dft", "energy_above_hull_meV_per_atom": 41, "magnetic_order": "none"}, "notes_on_the_results": {"notes": ["At Sr1, Sr2, Ag1 and Ag2, a coarser mesh of k-points may change the gradient by up to a quarter, or by 0.04 × 10²¹ V/m² where it is small.", "Where the asymmetry is near 1, Vzz's sign and axis say little."]}, "run_times": {"this_property": ["r²SCAN single point with electric field gradients, 2 runs (14 atoms): 16 s (288 k-points) and 22 s (675 k-points) on 16 vCPUs (Intel Xeon)."]}}